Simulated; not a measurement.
{"formula": "MgAlBO4", "space_group": "Pnma", "property": "elastic stiffness", "method": {"name": "r²SCAN, from the stresses under strains of about 1% with the atoms relaxed, at 0 K", "program": "dft", "known_error": "In our tests of r²SCAN on semiconductors and insulators without moments, the bulk modulus was typically 6% from the measured one (167 crystals), and the shear modulus 4%, mostly too high (57)."}, "notes": ["The constants are the independent ones, in Voigt's notation, with x along a and y in the plane of a and b.", "The first three moduli are a polycrystal's, as Hill's means of Reuss's and Voigt's bounds, and they give the sound speeds and the Debye temperature. The hydrostatic bulk modulus is a single crystal's, in the limit of zero pressure. The minimum conductivity is Cahill's estimate of what vibrations alone would carry in the same solid fully disordered, at high temperature, and isn't the crystal's.", "An elastically stable crystal can still have unstable vibrations.", "The remaining notes are on the crystal's structure and ground state.", "The gap in r²SCAN is typically 20 to 30% too narrow, by our tests."], "structure": {"cell": {"a": 9.867, "b": 5.673, "c": 4.325}, "sites": [["Mg", "4c", 0.2243, 0.25, 0.4858], ["Al", "4a", 0, 0, 0], ["B", "4c", 0.4128, 0.25, 0.9086], ["O", "4c", 0.056, 0.25, 0.756], ["O", "4c", 0.4193, 0.25, 0.2404], ["O", "8d", 0.1489, 0.5387, 0.2649]], "relaxed_in": "r²SCAN", "starting_structure": "a measured one from the Crystallography Open Database"}, "values": {"bulk_modulus_GPa": 180, "shear_modulus_GPa": 122, "young_modulus_GPa": 299, "poisson_ratio": 0.22, "elastically_stable": true, "elastic_constants_GPa": {"C11": 271, "C12": 100, "C13": 83.0, "C22": 364, "C23": 93.8, "C33": 460, "C44": 137, "C55": 112, "C66": 101}, "density_g_per_cm3": 3.46, "hydrostatic_bulk_modulus_GPa": 176, "bulk_modulus_bounds_GPa": [176, 183], "shear_modulus_bounds_GPa": [120, 125], "universal_anisotropy_index": 0.25, "bulk_over_shear_modulus": 1.47, "young_moduli_along_x_y_z_GPa": [236, 317, 423], "linear_compressibilities_along_x_y_z_per_TPa": [2.66, 1.67, 1.35], "longitudinal_sound_speed_km_per_s": 9.95, "transverse_sound_speed_km_per_s": 5.94, "mean_sound_speed_km_per_s": 6.57, "debye_temperature_K": 954, "minimum_lattice_thermal_conductivity_W_per_m_K": 2.9}, "measured": ["Measured: density 3.48 g/cm³ (sinhalite, single crystal).", "Measured: density 3.48 g/cm³ (sinhalite, single crystal, natural gem, some iron).", "Measured: density 3.446 g/cm³ (sinhalite, calculated from X-ray cell)."], "ground_state": {"method": "r²SCAN", "program": "dft", "energy_above_hull_meV_per_atom": 0, "magnetic_order": "none"}, "run_times": {"this_property": ["r²SCAN relaxation in a fixed cell for the elastic constants, 6 runs (28 atoms, 105 k-points, 5 steps): 12 to 20 s each on 16 vCPUs (AMD EPYC), summing to 1.8 min."]}}